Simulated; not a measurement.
{"formula": "CuPdF5", "space_group": "P1", "property": "Bader charges", "method": {"name": "r²SCAN+U+rVV10 (U = 3 eV on Cu), with Bader's analysis of the density", "program": "our DFT code", "known_error": "In our tests on over 100 crystals, our DFT code's and VASP's mean charges of an element differed by 0.01 e in the median, and by about 0.3 e at most, in perchlorates, where our DFT code's match a calculation with all the electrons."}, "notes": ["Sites are numbered by element in the order of the structure's list, and are given only where an element's atoms differ by 0.05 e or more.", "A Bader charge is not an oxidation state: in a salt it's usually smaller, and in an alloy it also counts how the atoms share the space.", "Our own script averages the atoms' charges, and gives any maximum of the density on a bond between two like atoms of a non-metal or metalloid to those atoms.", "The remaining notes are on the crystal's structure and ground state.", "r²SCAN+U+rVV10 can choose the wrong magnetic order, or give one to a crystal that really has none.", "Where Cu is beyond divalent, the gap and the moments can be false: r²SCAN with a U gave both to LaCuO₃, whose films are paramagnetic metals (Wang et al., arXiv:2504.07369, 2025)."], "caution": "The crystal's structure or ground state is in some doubt; see the notes after the results.", "values": {"mean_charges_e": {"Cu": 1.45, "Pd": 1.63, "F": -0.62}, "charges_of_unlike_sites_e": {"F1": -0.64, "F2": -0.68, "F3": -0.58, "F4": -0.6, "F5": -0.58, "F6": -0.58, "F7": -0.6, "F8": -0.58, "F9": -0.68, "F10": -0.64}, "mean_basin_volumes_Å3": {"Cu": 9.6, "Pd": 12.4, "F": 12.4}}, "structure": {"cell": {"a": 5.227, "b": 5.493, "c": 6.28, "alpha": 89.38, "beta": 84.74, "gamma": 69.57}, "sites": [["Cu", "1a", 0, 0, 0], ["Cu", "1a", 0.0152, 0.0021, 0.4998], ["Pd", "1a", 0.3854, 0.3819, 0.2201], ["Pd", "1a", 0.6144, 0.6285, 0.7768], ["F", "1a", 0.0776, 0.7074, 0.3117], ["F", "1a", 0.0891, 0.1654, 0.2474], ["F", "1a", 0.2928, 0.4827, 0.928], ["F", "1a", 0.3412, 0.9664, 0.8688], ["F", "1a", 0.4851, 0.2711, 0.4989], ["F", "1a", 0.5027, 0.7441, 0.5002], ["F", "1a", 0.6572, 0.0427, 0.1304], ["F", "1a", 0.7104, 0.5262, 0.0671], ["F", "1a", 0.9144, 0.8434, 0.7455], ["F", "1a", 0.923, 0.3039, 0.6828]], "relaxed_in": "r²SCAN+U+rVV10 (U = 3 eV on Cu)", "starting_structure": "a calculated one from the Alexandria database"}, "ground_state": {"method": "r²SCAN+U+rVV10", "program": "our DFT code", "energy_above_hull_meV_per_atom": 101, "magnetic_order": "ferrimagnetic"}, "notes_on_the_results": {"notes": ["The remaining notes are on the crystal's structure and ground state.", "The crystal's relaxation began in space group C2/c with 14 atoms in the primitive cell, and didn't keep that symmetry.", "Its opposed Cu and Pd moments are equal, as in an antiferromagnet, and it counts as ferrimagnetic only because no symmetry relates their sites.", "The pattern of the opposed spins is in doubt, since the order that was lowest in rougher runs seems to lack a change of structure by which the ground state gained.", "The crystal has moments on Pd, which has no U, and in our tests on such compounds the gap in r²SCAN+U+rVV10 was typically a third of HSE06's."]}, "run_times": {"this_property": ["Our DFT code, r²SCAN+U+rVV10 single point with Bader charges (28 atoms, 120 k-points, spin-polarised): 3.8 min on 16 vCPUs (Intel Xeon)."]}}